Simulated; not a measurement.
{"formula": "RuSe2", "space_group": "Pa-3", "property": "lattice thermal conductivity", "of": {"temperature_K": 600}, "method": {"name": "the phonons' Boltzmann equation with three-phonon, four-phonon and isotope scattering, and wave-like tunnelling between branches, on forces from r²SCAN", "program": "The DFT code, phono3py 4.13 and FourPhonon 1.3, with our own scripts for the force constants", "known_error": "In our test of r²SCAN near 300 K on 44 crystals that are bonded in three dimensions, it lay typically 13% above single crystals' measured values and 50% above polycrystals', and one in ten was off by a factor of 2."}, "notes": ["The conductivity is a mean over directions, for the perfect lattice as it is at 0 K, whether or not that survives to this temperature.", "The force constants were fitted to the forces in 62 randomly displaced supercells, with Born charges found by perturbation theory with r²SCAN.", "The strongest bonds set the cubic forces' share, which says little of a loosely held atom.", "The carriers' medians are weighted by the heat that each mode carries, and that of the free path needn't be the product of the other two. These medians follow whichever modes still carry the heat, so more scattering can raise them.", "Branches are counted from the lowest at each wavevector.", "The phonons' mesh has 729 wavevectors, and a listed mode's share of the heat is that of all its equivalent wavevectors together. The modes nearest Γ also stand for the longer waves that the mesh misses, so their shares, and those of the lowest frequencies, depend on the mesh.", "Tunnelling between branches is in the conductivity, and is left out of the shares of the heat and of the medians.", "The grains' walls are taken to scatter every phonon.", "Wavevectors q are in the reciprocal axes of the conventional cell."], "values": {"conductivity_W_per_m_K": 11, "isotopically_pure_conductivity_W_per_m_K": 12, "conductivity_in_100_nm_grains_W_per_m_K": 8.5, "frequency_below_which_heat_is_carried_in_100_nm_grains_cm-1": {"50%": 116, "90%": 194}, "percent_of_heat_by_the_lowest_three_branches_in_100_nm_grains": 52, "lattice_thermal_diffusivity_mm2_per_s": 4.9, "isochoric_heat_capacity_MJ_per_m3_K": 2.29, "heat_carriers": {"median_free_path_nm": 26, "median_speed_km_per_s": 2.9, "median_lifetime_ps": 9.5, "percent_of_heat_capacity_that_carries_half_the_heat": 4.4}, "frequency_below_which_heat_is_carried_cm-1": {"50%": 104, "90%": 188}, "percent_of_heat_by_frequency_cm-1": {"0 to 25": 3, "25 to 50": 9, "50 to 75": 15, "75 to 100": 18, "100 to 125": 17, "125 to 150": 10, "150 to 175": 13, "175 to 200": 9, "200 to 225": 2, "over 225": 3}, "percent_of_heat_by_branch": {"1": 22, "2": 19, "3": 17, "4": 6, "5": 6, "6": 2, "7 to 36": 27}, "modes_that_carry_the_most_heat": [{"branch": 3, "at": "q = (1/9, 1/9, 0)", "equivalent_wavevectors": 12, "frequency_cm-1": 51, "speed_km_per_s": 5.7, "lifetime_ps": 20, "percent_of_heat": 2.9}, {"branch": 3, "at": "q = (1/9, 0, 0)", "equivalent_wavevectors": 6, "frequency_cm-1": 40, "speed_km_per_s": 6.3, "lifetime_ps": 21, "percent_of_heat": 2.2}, {"branch": 1, "at": "q = (1/9, 1/9, 0)", "equivalent_wavevectors": 12, "frequency_cm-1": 28, "speed_km_per_s": 3.2, "lifetime_ps": 40, "percent_of_heat": 2.0}, {"branch": 1, "at": "q = (1/9, 0, 0)", "equivalent_wavevectors": 6, "frequency_cm-1": 20, "speed_km_per_s": 3.2, "lifetime_ps": 62, "percent_of_heat": 1.7}, {"branch": 2, "at": "q = (1/9, 0, 0)", "equivalent_wavevectors": 6, "frequency_cm-1": 20, "speed_km_per_s": 3.2, "lifetime_ps": 59, "percent_of_heat": 1.7}, {"branch": 3, "at": "q = (2/9, 1/9, 1/9)", "equivalent_wavevectors": 24, "frequency_cm-1": 86, "speed_km_per_s": 5.2, "lifetime_ps": 8.6, "percent_of_heat": 1.6}, {"branch": 3, "at": "q = (1/9, 1/9, 1/9)", "equivalent_wavevectors": 8, "frequency_cm-1": 60, "speed_km_per_s": 5.4, "lifetime_ps": 17, "percent_of_heat": 1.4}, {"branch": 2, "at": "q = (1/9, 1/9, 0)", "equivalent_wavevectors": 12, "frequency_cm-1": 36, "speed_km_per_s": 4.0, "lifetime_ps": 17, "percent_of_heat": 1.3}], "heat_capacity_weighted_anharmonic_linewidth_percent_of_frequency": 0.44, "cubic_forces_at_classical_thermal_displacements_percent_of_harmonic": 15, "four_phonon_percent_of_heat_carrying_phonons_scattering": 11, "tunnelling_percent_of_conductivity": 2}, "structure": {"cell": {"a": 5.971}, "sites": [["Ru", "4a", 0, 0, 0], ["Se", "8c", 0.3803, 0.3803, 0.3803]], "relaxed_in": "r²SCAN", "starting_structure": "a measured one from the Crystallography Open Database"}, "ground_state": {"method": "r²SCAN", "program": "dft", "energy_above_hull_meV_per_atom": 0, "magnetic_order": "none"}, "notes_on_the_results": {"notes": ["The conductivity would be 16% higher without four-phonon scattering, and unchanged in the relaxation-time approximation.", "Our own correction for the longest sound waves, which phono3py's mesh samples poorly, gives 6% of the conductivity.", "Tunnelling isn't calculated again for the mean values without four-phonon scattering, with one isotope of each element and in grains, but is held at 0.26 W/(m K).", "By the fitted force constants, the lowest optical mode at Γ is 139 cm⁻¹, with 60% of its kinetic energy on Se and 40% on Ru; and the lowest mode of the waves that double the cell, at X, is 85 cm⁻¹, moving the atoms mostly across the wavevector, with 63% of its kinetic energy on Se and 37% on Ru.", "A separate calculation of its harmonic spectrum, by frozen waves, found no imaginary mode at its own wavevectors.", "The remaining notes are on the crystal's structure and ground state.", "At its size, the gap in r²SCAN is typically 20 to 40% too narrow, by our tests, and can be under half the real one."]}, "run_times": {"this_property": ["Drawing of randomly displaced supercells: 1 s on 4 vCPUs (Intel Xeon).", "r²SCAN single point, 46 runs: from 12 s (48 atoms, 2×2×2 k-mesh) to 59 s (60 atoms, 18 k-points) on 16 vCPUs (AMD EPYC), summing to 16 min.", "r²SCAN single point, 20 runs: from 23 s (36 atoms, 2×2×2 k-mesh) to 78 s (60 atoms, 4 k-points) on 4 vCPUs (AMD EPYC), summing to 14 min.", "r²SCAN DFPT permittivity and Born charges with their ground state (12 atoms, 108 k-points, further k-points of its own for the field's response): 21 s on 16 vCPUs (AMD EPYC).", "phono3py and FourPhonon, phonon Boltzmann transport with three-phonon scattering and randomly sampled four-phonon processes, after a fit of force constants to given forces (12 atoms, 729 three-phonon q-points): 88 s on 16 vCPUs (AMD EPYC).", "Together these used 5.7 vCPU-hours."]}}